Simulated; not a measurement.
{"formula": "HfZr3Co8", "space_group": "R3m", "property": "orbital make-up of the electronic states", "method": {"name": "r²SCAN, with Löwdin's projections of the states", "program": "our DFT code", "known_error": "In our tests on 61 crystals, our DFT code and VASP agreed within 0.05 eV on a centre and 1 point on a share nine times in ten, but another choice of orbitals often changes a share by 10 to 60% of itself, and typically moves a centre by 0.1 eV, or by 0.3 for an early metal's d and 0.7 for a metal's p."}, "notes": ["Our DFT code projects the states on free atoms' orbitals, made orthogonal by Löwdin's method, and our own script averages over energy, so counts and shares are approximate.", "A shell's centre is the mean energy of the middle 80% of its filled states, over all its element's atoms, and its marks are the means around their 10% and 90% points. Its count includes its share of the bonds, so a formally empty shell has one too.", "Energies are from the Fermi level, and states are counted down to −12 eV, or −17 for Hf 5d and Zr 4d. A shell may have gaps between its marks, so its centre is a mean and needn't be a level. Weight in a distant band can pull a mark far out, and the centre too.", "Densities of states are of both spins, and are converged to about 5%, except beside narrow peaks and in dips. Those at the Fermi level are averaged over about 0.1 eV, so beside a steep edge they take in its tail.", "The rest of the states lies in shells that aren't named, such as most elements' outer s, or in no orbital, as between the atoms. Most metals' empty p shells aren't projected on, so their neighbours' counts and shares take in part of that weight.", "These states are calculated without spin–orbit coupling, which would split Hf 5d.", "The remaining notes are on the crystal's structure and ground state.", "r²SCAN puts the magnetic metals Cr, Fe and Co too low in energy beside many of their compounds, so one that has been made can seem unstable, most of all where that element is among its competing phases.", "r²SCAN can give a metal moments that are too large, or that the real one lacks, and can choose the wrong order."], "values": {"filled_shells": {"Hf 5d": {"electrons_per_atom": 3.1, "centre_eV": -2.74, "lower_mark_eV": -4.9, "upper_mark_eV": -0.7}, "Zr 4d": {"electrons_per_atom": 3.2, "centre_eV": -2.67, "lower_mark_eV": -4.9, "upper_mark_eV": -0.6}, "Co 3d": {"electrons_per_atom": 7.8, "centre_eV": -2.52, "lower_mark_eV": -4.2, "upper_mark_eV": -0.8}}, "states_at_the_fermi_level_per_eV_per_atom": 0.56, "mean_states_per_eV_per_atom_in_ranges_from_the_fermi_level": {"−1.5 to 0 eV": 0.91, "−0.3 to 0 eV": 0.66, "0 to 0.3 eV": 0.59, "0 to 1.5 eV": 1.25}, "shares_at_the_fermi_level_percent": {"Co 3d": 46, "Zr 4d": 28, "Hf 5d": 8, "the rest": 18}, "states_at_the_fermi_level_per_eV_per_atom_of_its_element": {"Hf 5d": 0.52, "Zr 4d": 0.62, "Co 3d": 0.39}}, "structure": {"cell": {"a": 4.902, "c": 24.017}, "sites": [["Hf", "3a", 0, 0, 0], ["Zr", "3a", 0, 0, 0.1248], ["Zr", "3a", 0, 0, 0.5], ["Zr", "3a", 0, 0, 0.6251], ["Co", "3a", 0, 0, 0.3126], ["Co", "3a", 0, 0, 0.8125], ["Co", "9b", 0.1663, 0.8337, 0.8962], ["Co", "9b", 0.1667, 0.8333, 0.3954]], "relaxed_in": "r²SCAN", "starting_structure": "a calculated one from the Alexandria database"}, "ground_state": {"method": "r²SCAN", "program": "our DFT code", "energy_above_hull_meV_per_atom": 35, "magnetic_order": "ferromagnetic"}, "notes_on_the_results": {"notes": ["Within 1.5 eV of the Fermi level the density of states, per eV and atom and averaged over about 0.1 eV, is highest (1.92) at +0.65 eV. It stays above half of that from +0.33 to +1.28 eV. Within 1.5 eV of the Fermi level it is lowest (0.56) at the Fermi level."]}, "run_times": {"this_property": ["Our DFT code, r²SCAN single point with density of states (12 atoms, 9×9×9 k-mesh, 16×16×16 k-mesh for the density of states, spin-polarised): 4.6 min on 16 vCPUs (AMD EPYC)."]}}